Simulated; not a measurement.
{"formula": "Hf2RhPt5", "space_group": "Pbam", "property": "Bader charges", "method": {"name": "r²SCAN, with Bader's analysis of the density", "program": "our DFT code", "known_error": "In our tests on over 100 crystals, our DFT code's and VASP's mean charges of an element differed by 0.01 e in the median, and by about 0.3 e at most, in perchlorates, where our DFT code's match a calculation with all the electrons."}, "notes": ["A Bader charge is not an oxidation state: in a salt it's usually smaller, and in an alloy it also counts how the atoms share the space.", "Our own script averages the atoms' charges, and gives any maximum of the density on a bond between two like atoms of a non-metal or metalloid to those atoms.", "Electrons between the atoms, as in an electride, count as an atom's unless the density has a maximum there.", "The values leave out spin–orbit coupling."], "structure": {"cell": {"a": 5.654, "b": 11.315, "c": 3.967}, "sites": [["Hf", "4g", 0.2419, 0.1221, 0], ["Rh", "2b", 0, 0, 0.5], ["Pt", "2d", 0, 0.5, 0.5], ["Pt", "4g", 0.2482, 0.3753, 0], ["Pt", "4h", 0.0053, 0.7501, 0.5]], "relaxed_in": "r²SCAN", "starting_structure": "a calculated one from the Alexandria database"}, "values": {"mean_charges_e": {"Hf": 1.97, "Rh": -0.4, "Pt": -0.71}, "mean_basin_volumes_Å3": {"Hf": 11.4, "Rh": 15.6, "Pt": 17.7}}, "ground_state": {"method": "r²SCAN", "program": "our DFT code", "energy_above_hull_meV_per_atom": 0, "magnetic_order": "none"}, "run_times": {"this_property": ["Our DFT code, r²SCAN single point with Bader charges (16 atoms, 378 k-points): 17 s on 16 vCPUs (AMD EPYC)."]}}